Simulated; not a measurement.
{"formula": "ScNbO4", "space_group": "P2/c", "property": "doping limits", "method": {"name": "r²SCAN supercells of the charged native defects, at one k-point, corrected for their size, and set against HSE06's band edges, with the energies of some that come near setting a limit from a larger supercell of 240 atoms", "program": "VASP 6.6.1, with our DFT code for the band edges and the permittivity, and pydefect 0.10.1 for the correction", "known_error": "Where two crystals' limits differed by 0.75 eV or more, the one with the lower value had reached the higher measured carrier density in 26 of 26 p-type pairs, mostly against three oxides, and 36 of 47 n-type ones, and in wide gaps the limits can be too hopeful by 0.7 eV or more."}, "notes": ["The limits are from vacancies of Sc, Nb and O; interstitial Sc, Nb and O; the antisites O on Sc, O on Nb, Sc on O, Nb on O, Nb on Sc and Sc on Nb. Net charges are in brackets, with any spin. With its electrons paired, each is taken at its usual charges, or, if it has none, at growing charges of both signs, up to one that is too great for it, and beyond 4 only as far as its ions' full charges lead. Unpaired electrons are tried where one of those states has a level for them. A listed state needn't be the defect's stable one anywhere in the gap, and at a high charge may include carriers that the host traps beside it. The supercell has 96 atoms, and its images lie 11.2 Å apart. There, at one mean-value k-point, away from Γ, VASP relaxed 114 defect structures with PBEsol, and then, with r²SCAN, each defect's best at each charge that it held. A relaxation stops, often at its first step in the second functional, once it is predicted to gain under 4 meV more in the first or 8 meV in the second, and that gain is counted. One that runs out of steps may have up to 50 meV left. The size correction (after Kumagai and Oba) uses a static permittivity of 19 to 32 by axis.", "A limit is the Fermi level at which the first of these native defects costs nothing, and says nothing of whether a dopant dissolves or is shallow.", "Aligned by the mean electrostatic potential, HSE06's valence-band top lies 0.71 eV below r²SCAN's, and its conduction-band bottom 0.47 eV above r²SCAN's, whose gap is 3.95 eV with the supercell's settings. HSE06 can make a gap this wide too narrow, and both limits too hopeful. In our tests the limits were up to 0.7 eV too hopeful in main-group oxides and nitrides, and the gaps fell shortest in salts, while those of titanates and a tantalate were about right. The chemical potentials are bounded by the crystal's competing phases, calculated in our DFT code with r²SCAN at 0 K, and by O₂ at 1000 K and 1 bar, with free energies from CODATA and the NIST-JANAF tables. Any lower form of its own formula is ignored.", "The remaining notes are on the crystal's structure and ground state.", "In a wide-gap oxide of Ti, V, Nb, Ta, Mo or W, the gap in r²SCAN is typically 0 to 15% below the measured edge of absorption, by our tests."], "values": {"host_band_gap_eV": 5.13, "growth_for_these_limits": "the best for each doping"}, "structure": {"cell": {"a": 4.821, "b": 5.689, "c": 5.093, "beta": 91.08}, "sites": [["Sc", "2e", 0, 0.1824, 0.25], ["Nb", "2f", 0.5, 0.6838, 0.25], ["O", "4g", 0.236, 0.1144, 0.5928], ["O", "4g", 0.2815, 0.3937, 0.0621]], "relaxed_in": "r²SCAN", "starting_structure": "a calculated one from the Materials Project"}, "ground_state": {"method": "r²SCAN", "program": "our DFT code", "energy_above_hull_meV_per_atom": 0, "magnetic_order": "none"}, "notes_on_the_results": {"notes": ["With r²SCAN, VASP also relaxed the defects that come within 0.2 eV of setting a limit in a larger supercell, of 240 atoms whose images lie 15.4 Å apart, and corrected them likewise. That changed their energies by +0.02 eV for Nb on Sc (2+) and +0.02 eV for Sc on Nb (2−). The results include those changes, while the structures and the other defects' energies are the first cell's. The first cell alone gave a p-type limit of 1.92 eV and an n-type limit of 0.70 eV. In our tests, doubling the cell once more moved such defects' pinning levels by 0.03 eV on average, either way, and by 0.16 at most.", "p-type limit: 1.91 eV, counted from the valence-band top into the gap. With the Fermi level there, Nb on Sc (2+) costs nothing. This is in the growth that favours p-type doping most, with chemical potentials, counted from the elements at 0 K, of −7.99 eV for Sc, −7.77 eV for Nb and −1.10 eV for O, in equilibrium with O₂ gas at 1000 K and 1 bar and solid Sc₂O₃ from the Materials Project.", "In that growth, with the Fermi level at the valence-band top, the formation energies, in the order in which the donors would pin it, are −3.83 eV for Nb on Sc (2+), −6.90 eV for interstitial Nb (5+), −3.98 eV for interstitial Sc (3+), −2.43 eV for the O vacancy (2+), −7.22 eV for Nb on O (7+), −4.78 eV for Sc on O (5+), −3.83 eV for interstitial Nb (4+, spin 1/2), −4.68 eV for Nb on O (6+, spin 1/2), −2.03 eV for Sc on O (4+, spin 1/2), −2.13 eV for Nb on O (5+), −0.08 eV for interstitial Sc (2+, spin 1/2), 0.01 eV for Nb on Sc (+, spin 1/2), 0.88 eV for Nb on O (4+, spin 1/2), 1.11 eV for Sc on O (3+), 1.09 eV for the O vacancy (+, spin 1/2), 3.83 eV for Nb on O (3+, spin 1), 4.84 eV for Sc on O (2+, spin 1/2), 7.03 eV for Nb on O (2+, spin 1/2), 7.49 eV for O on Nb (2+, spin 1/2), 5.64 eV for O on Sc (+), 7.60 eV for O on Nb (+), 8.69 eV for Sc on O (+, spin 1) and 10.51 eV for Nb on O (+). Nb on Sc (2+) has 6 O at 1.92 to 2.14 Å, where Sc had 6 O at 2.06 to 2.20 Å.", "n-type limit: 0.69 eV, counted from the conduction-band bottom into the gap. With the Fermi level there, Sc on Nb (2−) costs nothing. This is in the growth that favours n-type doping most, with chemical potentials, counted from the elements at 0 K, of −4.33 eV for Sc, −0.93 eV for Nb and −3.73 eV for O, in equilibrium with solid NbO₂ from the Materials Project and solid ScNb₃O₆ from our own calculations.", "In that growth, with the Fermi level at the conduction-band bottom, the formation energies, in the order in which the acceptors would pin it, are −1.38 eV for Sc on Nb (2−), −0.98 eV for the Sc vacancy (3−), −0.47 eV for interstitial O (3−, spin 1/2), −0.04 eV for interstitial O (2−), 0.12 eV for the Nb vacancy (5−), 0.38 eV for O on Sc (5−), 2.55 eV for Nb on O (4−, spin 1/2), 2.60 eV for O on Sc (4−, spin 1/2), 3.19 eV for the Nb vacancy (4−, spin 1/2), 4.20 eV for O on Nb (5−), 2.71 eV for Nb on O (3−), 4.59 eV for Sc on O (4−, spin 1/2), 4.38 eV for O on Sc (3−), 3.20 eV for Nb on O (2−, spin 1/2), 6.72 eV for O on Nb (4−, spin 1/2), 5.10 eV for Sc on O (3−, spin 1), 3.84 eV for the Sc vacancy (2−, spin 1/2), 2.57 eV for Sc on Nb (−, spin 1/2), 5.59 eV for Sc on O (2−, spin 1/2), 8.98 eV for O on Nb (3−), 3.01 eV for interstitial O (−, spin 1/2), 6.95 eV for O on Sc (2−, spin 1/2), 3.94 eV for Nb on O (−), 11.24 eV for O on Nb (2−, spin 1/2), 6.04 eV for Sc on O (−, spin 1), 9.97 eV for O on Sc (−) and 14.74 eV for O on Nb (−, spin 1). Sc on Nb (2−) has 6 O at 2.00 to 2.21 Å, where Nb had 6 O at 1.88 to 2.17 Å.", "O on Sc (3+), O on Sc (2+) and O on Nb (3+) are left out, since each doesn't hold that charge here, and takes electrons from the valence band or from distant atoms. O on Nb (7−) and O on Nb (6−) are left out, since each doesn't hold that charge here, and gives electrons to the conduction band or to distant atoms. Whether a defect holds a charge was tested only in PBEsol or r²SCAN, so a state that is left out might be held with the Fermi level between r²SCAN's band edge and HSE06's. A hole or an electron in a wide orbital that is made of a band's own states is taken to move with that band's edge from r²SCAN to HSE06. The formation energies above include that change, which is 0.71 eV for O on Nb (2+, spin 1/2) and 0.71 eV for the Sc vacancy (2−, spin 1/2)."]}, "run_times": {"this_property": ["Our DFT code, r²SCAN single point (12 atoms, 72 k-points): 7 s on 4 vCPUs (AMD EPYC).", "Our DFT code, HSE06 single point with band energies (12 atoms, 40 k-points, bands at 12 k-points): 70 s on 16 vCPUs (AMD EPYC).", "Our DFT code, r²SCAN single point with band energies (12 atoms, 144 k-points, bands at 4 k-points): 11 s on 4 vCPUs (AMD EPYC).", "Our DFT code, r²SCAN DFPT Γ-point phonons, permittivity and Born charges with their ground state (12 atoms, 72 k-points, further k-points of its own for the field's response): 17 s on 16 vCPUs (AMD EPYC).", "pydefect, finite-size charge corrections, 172 runs: 2 to 4 s each on 4 vCPUs, summing to 6.5 min.", "Its runs, timed or not, include those on the perfect crystal, and any on an element, but not those behind its hull of competing phases."]}}